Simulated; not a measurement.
{"formula": "Cu3Au8Al2", "space_group": "C2/m", "property": "orbital make-up of the electronic states", "method": {"name": "r²SCAN, with Löwdin's projections of the states", "program": "our DFT code", "known_error": "In our tests on 61 crystals, our DFT code and VASP agreed within 0.05 eV on a centre and 1 point on a share nine times in ten, but another choice of orbitals often changes a share by 10 to 60% of itself, and typically moves a centre by 0.1 eV, or by 0.3 for an early metal's d and 0.7 for a metal's p."}, "notes": ["Our DFT code projects the states on free atoms' orbitals, made orthogonal by Löwdin's method, and our own script averages over energy, so counts and shares are approximate.", "A shell's centre is the mean energy of the middle 80% of its filled states, over all its element's atoms, and its marks are the means around their 10% and 90% points. Its count includes its share of the bonds, so a formally empty shell has one too.", "Energies are from the Fermi level, and states are counted down to −12 eV, or −17 for Al 3p. A shell may have gaps between its marks, so its centre is a mean and needn't be a level. Weight in a distant band can pull a mark far out, and the centre too.", "Densities of states are of both spins, and are converged to about 5%, except beside narrow peaks and in dips. Those at the Fermi level are averaged over about 0.1 eV, so beside a steep edge they take in its tail.", "These states are calculated without spin–orbit coupling, which would split Au 5d."], "caution": "Some of these results are doubtful; see the notes after them.", "values": {"filled_shells": {"Cu 3d": {"electrons_per_atom": 9.8, "centre_eV": -2.64, "lower_mark_eV": -4.4, "upper_mark_eV": -1.8}, "Au 5d": {"electrons_per_atom": 9.7, "centre_eV": -4.64, "lower_mark_eV": -6.4, "upper_mark_eV": -2.6}, "Al 3p": {"electrons_per_atom": 2.5, "centre_eV": -4.11, "lower_mark_eV": -7.3, "upper_mark_eV": -0.5}}, "states_at_the_fermi_level_per_eV_per_atom": 0.33, "mean_states_per_eV_per_atom_in_ranges_from_the_fermi_level": {"−1.5 to 0 eV": 0.34, "−0.3 to 0 eV": 0.31, "0 to 0.3 eV": 0.3, "0 to 1.5 eV": 0.25}, "shares_at_the_fermi_level_percent": {"Al 3p": 27, "Au 5d": 18, "Cu 3d": 10, "the rest": 45}, "states_at_the_fermi_level_per_eV_per_atom_of_its_element": {"Cu 3d": 0.14, "Au 5d": 0.098, "Al 3p": 0.57}}, "structure": {"cell": {"a": 10.889, "b": 7.328, "c": 5.522, "beta": 99.38}, "sites": [["Cu", "2a", 0, 0, 0], ["Cu", "4h", 0, 0.1673, 0.5], ["Au", "4i", 0.1941, 0, 0.3206], ["Au", "4i", 0.4133, 0, 0.6505], ["Au", "8j", 0.1222, 0.3035, 0.9184], ["Al", "4i", 0.1955, 0, 0.7761]], "relaxed_in": "r²SCAN", "starting_structure": "a calculated one from the Alexandria database"}, "ground_state": {"method": "r²SCAN", "program": "our DFT code", "energy_above_hull_meV_per_atom": 59, "magnetic_order": "none"}, "notes_on_the_results": {"notes": ["Within 1.5 eV of the Fermi level the density of states, per eV and atom and averaged over about 0.1 eV, is highest (0.45) at the lower end of that range. Within 1.5 eV of the Fermi level it is lowest (0.18) at +1.05 eV.", "The rest of the states lies in shells that aren't named, such as most elements' outer s, or in no orbital, as between the atoms. At the Fermi level it is so large that the named shells are a poor description. Most metals' empty p shells aren't projected on, so their neighbours' counts and shares take in part of that weight."]}, "run_times": {"this_property": ["Our DFT code, r²SCAN single point with density of states (13 atoms, 252 k-points, 1,452-point k-mesh for the density of states): 51 s on 16 vCPUs (AMD EPYC)."]}}